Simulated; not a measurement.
{"formula": "Ba2Pd5Au5", "space_group": "Pmmm", "property": "relaxed structure and formation energy", "method": {"name": "r²SCAN", "program": "dft", "known_error": "On alloys and other crystals with few anions or none in our tests, it missed measured formation enthalpies by 0.05 eV per atom and volumes by 1.5% on average. Its competing phases and elements may have used any of our builds. Put on one zero, their energies agreed within 0.13 meV per atom in nine of ten, but about one magnetic run in fifty ended in another state."}, "notes": ["A learned potential took the relaxation's first steps, and DFT finished it. No distortion of lower symmetry was looked for, except any that an order of spins or orbitals brings, so the crystal may be unstable against one.", "The values with spin–orbit coupling rest on a further run, with no atom moved. All the others leave it out.", "The hull is built from a list of measured and predicted phases of these elements, in the same method. Most of those were relaxed by a learned potential and then loosely by DFT, which in a few left the potential's cell as it was.", "In our tests the cohesive energies of 22 transition metals missed by 0.4 eV per atom on average, and a compound carries its elements' errors in proportion.", "The states at the Fermi level are averaged over about 0.1 eV.", "A label such as Ba1 counts that element's sites, in the structure's order.", "The formation energy is relative to bcc Ba, fcc Pd (ferromagnetic in r²SCAN, unlike the real metal; the moments lower that metal by about 10 meV per Pd atom) and fcc Au.", "Our list of phases has no other structure of this formula, so none was compared."], "values": {"formation_energy_eV_per_atom": -0.554, "energy_above_hull_meV_per_atom": 0, "cohesive_energy_eV_per_atom": 4.03, "band_gap_eV": 0.0, "states_at_fermi_level_per_eV_per_atom": 0.23, "unenhanced_sommerfeld_coefficient_mJ_per_K2_per_mol_of_atoms": 0.55, "density_g_per_cm3": 11.93, "volume_Å3_per_atom": 20.77, "magnetic_order": "none", "formation_energy_with_spin_orbit_eV_per_atom": -0.553, "band_gap_with_spin_orbit_eV": 0.0, "states_at_fermi_level_with_spin_orbit_per_eV_per_atom": 0.25, "dimensions_of_bonding": 3, "is_polar": false, "nearest_neighbours_Å": {"Pd–Au": 2.74, "Au–Au": 2.8, "Ba–Au": 3.23}, "neighbours": {"Ba1": "10 Au (2 at 3.30, 4 at 3.32 and 4 at 3.61 Å) and 8 Pd at 3.61 Å", "Ba2": "6 Au (2 at 3.23 and 4 at 3.29 Å) and 12 Pd (4 at 3.61 and 8 at 3.62 Å)", "Pd1": "4 Au at 2.76 Å, 4 Pd at 2.85 Å and 4 Ba at 3.61 Å [icosahedron]", "Pd2": "5 Au (2 at 2.74, 2 at 2.76 and 1 at 2.85 Å), 3 Pd (1 at 2.83, 1 at 2.85 and 1 at 2.86 Å) and 4 Ba (2 at 3.61 and 2 at 3.62 Å) [icosahedron]", "Au1": "4 Au at 2.80 Å, 4 Pd at 2.85 Å and 4 Ba at 3.61 Å [icosahedron]", "Au2": "6 Pd at 2.76 Å, 3 Au (2 at 3.26 and 1 at 3.29 Å) and 3 Ba (2 at 3.29 and 1 at 3.30 Å)", "Au3": "4 Pd at 2.74 Å, 5 Au (2 at 2.80, 2 at 3.26 and 1 at 3.43 Å) and 3 Ba (1 at 3.23 and 2 at 3.32 Å)"}, "lowest_mixture_of_other_formulas": [{"formula": "BaPd2Au3", "space_group": "P6/mmm", "share_of_atoms": 0.5, "formation_energy_eV_per_atom": -0.552, "structure_is_from": "Alexandria"}, {"formula": "BaPd3Au2", "space_group": "P6/mmm", "share_of_atoms": 0.5, "formation_energy_eV_per_atom": -0.525, "structure_is_from": "OQMD"}], "energy_above_that_mixture_meV_per_atom": -15}, "structure": {"cell": {"a": 4.431, "b": 5.692, "c": 9.884}, "sites": [["Ba", "1a", 0, 0, 0], ["Ba", "1g", 0, 0.5, 0.5], ["Pd", "1d", 0.5, 0, 0.5], ["Pd", "4v", 0.5, 0.2484, 0.2498], ["Au", "1f", 0.5, 0.5, 0], ["Au", "2q", 0, 0, 0.3334], ["Au", "2r", 0, 0.5, 0.1736]], "relaxed_in": "r²SCAN", "before_relaxation": {"source": "a calculated one from the Open Quantum Materials Database", "space_group": "Pmmm", "cell": {"a": 4.484, "b": 5.728, "c": 9.973}, "sites": [["Ba", "1a", 0, 0, 0], ["Ba", "1g", 0, 0.5, 0.5], ["Pd", "1d", 0.5, 0, 0.5], ["Pd", "4v", 0.5, 0.2487, 0.2505], ["Au", "1f", 0.5, 0.5, 0], ["Au", "2q", 0, 0, 0.3333], ["Au", "2r", 0, 0.5, 0.1736]]}}, "notes_on_the_results": {"notes": ["The relaxed crystal is itself among the listed phases, one from OQMD.", "No lower state came from starting with parallel spins."]}, "run_times": {"relaxation_and_ground_state": ["The learned potential PET-MAD, first guess at the structure, which DFT may not use (12 atoms): 12 s on 4 vCPUs (Intel Xeon).", "r²SCAN single point, 4 runs (12 atoms): from 13 s (126 k-points, light settings) to 33 s (126 k-points, spin-polarised, light settings) on 4 vCPUs (AMD EPYC), summing to 86 s.", "r²SCAN single point (12 atoms, 360 k-points): 11 s on 16 vCPUs (AMD EPYC).", "r²SCAN relaxation (12 atoms, 150 k-points, 4 steps): 9 s on 16 vCPUs (AMD EPYC).", "r²SCAN single point with band energies (12 atoms, 180 k-points, bands at 192 k-points): 14 s on 16 vCPUs (AMD EPYC).", "r²SCAN single point with density of states (12 atoms, 105 k-points, 840-point k-mesh for the density of states): 11 s on 16 vCPUs (AMD EPYC).", "r²SCAN+SOC single point with density of states (12 atoms, 105 k-points, 840-point k-mesh for the density of states): 60 s on 16 vCPUs (AMD EPYC).", "Together these used 35 vCPU-minutes."]}}